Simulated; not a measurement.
{"formula": "TlAlSiO4", "space_group": "Pnma", "property": "point defect", "of": {"defect": "F on O's site", "site": ["O", "4c", 0.0148, 0.25, 0.562]}, "method": {"name": "r²SCAN supercell at one k-point, searched from several starting structures in PBEsol, corrected for its size, and set against HSE06's band edges", "program": "VASP 6.6.1, with our DFT code for the band edges and the permittivity, and pydefect 0.10.1 for the correction"}, "notes": ["The remaining notes are on the crystal's structure and ground state.", "The gap in r²SCAN is typically 20 to 30% too narrow, by our tests.", "With spin–orbit coupling a gap in r²SCAN is usually too narrow, so it needn't be nearer the real one than the gap without."], "caution": "Some of these results are doubtful; see the notes after them.", "values": {"host_band_gap_eV": 4.82, "stable_charges": [1, -1], "further_charges_may_be_stable": true, "transition_levels": [{"charges": "+1/-1", "above_valence_band_eV": 4.75, "below_conduction_band_eV": 0.07}], "formation_energy_with_fermi_level_at_valence_band_top_eV": {"+1": -2.15, "-1": 7.36}, "formation_energy_with_fermi_level_in_mid_gap_eV": 0.26, "growth_for_these_energies": {"favours_the_defect": "most", "chemical_potentials_from_elements_at_0_K_eV": {"F": -3.87, "O": -2.85}, "in_equilibrium_with": ["elemental Tl", "solid TlAlSi₃O₈ from the Materials Project", "solid Al₂SiO₄F₂ from the Materials Project"]}}, "structure": {"cell": {"a": 8.198, "b": 5.408, "c": 9.51}, "sites": [["Tl", "4c", 0.009, 0.25, 0.1834], ["Al", "4c", 0.3079, 0.25, 0.9124], ["Si", "4c", 0.2087, 0.25, 0.5731], ["O", "4c", 0.0148, 0.25, 0.562], ["O", "4c", 0.269, 0.25, 0.734], ["O", "8d", 0.2146, 0.5075, 0.9932]], "relaxed_in": "r²SCAN", "starting_structure": "a measured one from the Crystallography Open Database"}, "ground_state": {"method": "r²SCAN", "program": "our DFT code", "energy_above_hull_meV_per_atom": 0, "magnetic_order": "none"}, "notes_on_the_results": {"notes": ["Charges from +1 to −1 were calculated, in a supercell of 56 atoms whose images lie 9.8 Å apart. There, at one mean-value k-point, away from Γ, VASP relaxed 14 defect structures with PBEsol, and then, with r²SCAN, the best at each charge that the defect held. A relaxation stops, often at its first step in the second functional, once it is predicted to gain under 4 meV more in the first or 8 meV in the second, and that gain is counted. One that runs out of steps may have up to 50 meV left. The size correction (after Kumagai and Oba) uses a static permittivity of 10 to 23 by axis. Of three sites it is on the one that is lowest at a charge of +1, by 0.08 and 0.12 eV in PBEsol. Its other charges were started only there, and on another site its levels may differ. Of the four sites that O has, only three were calculated.", "Aligned by the mean electrostatic potential, HSE06's valence-band top lies 0.66 eV below r²SCAN's, and its conduction-band bottom 0.21 eV above r²SCAN's, whose gap is 3.95 eV with the supercell's settings. These values leave out spin–orbit coupling, which narrows the ground state's gap by 0.22 eV. Unless it is said below, a deep level stays put while those edges move, so its depth changes by that edge's shift.", "The level (+1/−1) takes more than one electron at once, but there the charge 0 lies 0.03 eV higher by a hydrogen-like estimate, so near that a negative U isn't shown.", "At a charge of +1, it has 1 Si at 1.71 Å and 1 Al at 1.82 Å, where O had 1 Si at 1.59 Å and 1 Al at 1.71 Å. At a charge of −1, it has 1 Al at 1.84 Å and 1 Tl at 2.47 Å, where O had 1 Si at 1.59 Å and 1 Al at 1.71 Å (of which 1 Si is now 2.99 Å away), and lies 1.9 Å off the site.", "F₂ and O₂ are taken as no richer than at 1000 K and 1 bar, and all else is at 0 K. With the Fermi level less than 2.15 eV above the valence-band top its energy is below zero, so it would form until it had pushed the Fermi level back.", "The level (+1/−1) lies so near the conduction-band bottom that the charge −1 may not be stable. Only the nearest neighbours are listed, so longer bonds may be left out. In such a compound of Tl, HSE06's gap may be too wide as well as too narrow, and the levels' depths err with it. The edges' error also passes into the formation energies of charged states, and of those with a shallow or localised carrier.", "The remaining notes are on the crystal's structure and ground state.", "The crystal's relaxation began in space group P2_1/c with 28 atoms in the primitive cell, and ended within 0.03 Å of the higher symmetry of space group Pnma.", "Learned potentials relaxed some other structures of this formula and put them higher, and DFT didn't calculate them, so one may still be lower."], "on_the_method": {"known_error": "Twenty donors' levels were 0.15 eV from measured ones on average, but the seven deeper than 0.1 eV were 0.4 off and the worst 1.4; formation energies were 0.5 eV off for Schottky and Frenkel pairs, nearly all in halides, and a like calculation of neutral oxygen vacancies was 0.8 eV off."}}, "run_times": {"this_property": ["Our DFT code, r²SCAN single point (28 atoms, 24 k-points): 19 s on 4 vCPUs (Intel Xeon).", "Our DFT code, r²SCAN single point (28 atoms, 90 k-points): 19 s on 16 vCPUs (Intel Xeon).", "Our DFT code, HSE06 single point (28 atoms, 18 k-points): 2.0 min on 16 vCPUs (Intel Xeon).", "Our DFT code, r²SCAN single point with band energies (28 atoms, 54 k-points, bands at 4 k-points): 13 s on 16 vCPUs (Intel Xeon).", "Our DFT code, r²SCAN DFPT Γ-point phonons, permittivity and Born charges with their ground state (28 atoms, 24 k-points, further k-points of its own for the field's response): 62 s on 16 vCPUs (AMD EPYC).", "pydefect, finite-size charge corrections, 13 runs: 2 to 3 s each on 4 vCPUs, summing to 31 s.", "Its runs, timed or not, include those on the perfect crystal, and any on an element, but not those behind its hull of competing phases."]}}